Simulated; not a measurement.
{"formula": "FeS2", "space_group": "Pa-3", "property": "relaxed structure and ground state", "method": {"name": "RPBE", "program": "dft", "in_general": "The crystal is relaxed with density functional theory in a plane-wave PAW code, using RPBE, a GGA functional, with spin. DFT starts from a learned potential's guess (PET-MAD or PET-OMat) where that lies near the starting structure, and from the starting structure too where the guess goes far. A few collinear magnetic orders are tried wherever a moment survives, and the relaxation keeps the starting symmetry unless such an order lowers it. All this is at 0 K, for perfectly ordered crystals, without zero-point energy, spin–orbit coupling, a Hubbard U or long-range dispersion forces."}, "values": {"volume_Å3_per_atom": 13.46, "density_g_per_cm3": 4.93, "formation_energy_eV_per_atom": -0.347, "band_gap_eV": 0.46, "least_direct_gap_eV": 0.51, "magnetic_order": "none"}, "structure": {"cell": {"a": 5.447}, "sites": [["Fe", "4a", 0, 0, 0], ["S", "8c", 0.3832, 0.3832, 0.3832]], "relaxed_in": "RPBE", "starting_structure": "a measured one from the Crystallography Open Database", "before_relaxation": {"space_group": "Pa-3", "cell": {"a": 5.418}, "sites": [["Fe", "4a", 0, 0, 0], ["S", "8c", 0.3848, 0.3848, 0.3848]]}}, "measured": ["Measured at 295 K: a = 5.418 Å (Zuñiga-Puelles et al., Dalton Transactions, 2019; COD 7700358). The relaxed volume is 1.6% larger. In the measured cell, the relaxed fractional coordinates put every atom within 0.02 Å of its measured place."], "notes_on_the_results": {"notes": ["Relaxed FeS₂: space group Pa-3, 12 atoms in the primitive cell, 13.46 Å³ per atom, 4.93 g/cm³", "Neighbours: Fe has 6 S at 2.27 Å [FeS₆ octahedron, angles 86 to 94°]. S has 1 S at 2.20 Å and 3 Fe at 2.27 Å. The shortest Fe–Fe distance is 3.85 Å.", "Formation energy: −0.347 eV per atom, from ferromagnetic bcc Fe (space group Im-3m) and orthorhombic S₈ (space group Fddd).", "Magnetism: no moments. No lower state came from starting with parallel or opposed spins.", "Band gap (RPBE): 0.46 eV, indirect, from a point near k = (0.45, 0, 0) to Γ. The least direct gap is 0.51 eV, at Γ. Here k is in the reciprocal axes of the conventional cell."]}, "run_times": {"this_calculation": ["RPBE single point, 7 runs (12 atoms): from 3 s (5×5×5 k-mesh, light settings) to 2.9 min (256 k-points, spin-polarised, light settings) on 4 vCPUs (Intel Xeon), summing to 6.1 min.", "RPBE single point, 4 runs (spin-polarised, light settings): from 14 s (24 atoms, 5×5×5 k-mesh) to 63 s (24 atoms, 128 k-points) on 16 vCPUs (Intel Xeon), summing to 2.9 min.", "RPBE relaxation (12 atoms, 128 k-points, 6 steps): 34 s on 4 vCPUs (Intel Xeon).", "RPBE single point with band energies, 3 runs (12 atoms, 128 k-points): from 6 s (bands at 7 k-points) to 11 s (bands at 59 k-points) on 4 vCPUs (Intel Xeon), summing to 25 s.", "Together these used 74 vCPU-minutes."]}}